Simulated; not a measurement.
{"formula": "Tl3ScPu2S6", "space_group": "C2/m", "property": "band gap", "method": {"name": "HSE06, without phonons or spin–orbit coupling", "program": "dft", "known_error": "We have no test on such magnets, and in our tests on four magnetic dioxides of actinides HSE06 missed the measured gap by 0.3 eV on average."}, "notes": ["Whether the gap is direct is judged in the zone of the magnetic cell, which is 4 times as large as the crystal's primitive cell and folds its bands.", "Spin–orbit coupling, which is left out, splits a partly filled f shell, and may change this gap markedly.", "The remaining notes are on the crystal's structure and ground state.", "A partly filled 5f shell has several states in r²SCAN, and a calculation can end in one that is up to 0.1 eV per atom above the lowest, with another gap and another ranking of the magnetic orders.", "r²SCAN puts the filled 5f levels of plutonium too high and the empty ones too low, so the real gap may be much wider than r²SCAN's.", "r²SCAN+rVV10 can choose the wrong magnetic order, or give one to a crystal that really has none."], "caution": "The crystal's structure or ground state is in some doubt; see the notes after the results.", "values": {"band_gap_eV": 2.23, "gap_type": "direct", "least_direct_gap_eV": 2.23, "band_gap_with_spin_orbit_eV": null}, "structure": {"cell": {"a": 6.937, "b": 11.973, "c": 7.73, "beta": 107.27}, "sites": [["Tl", "2a", 0, 0, 0], ["Tl", "4g", 0, 0.3304, 0], ["Sc", "2d", 0, 0.5, 0.5], ["Pu", "4h", 0, 0.1663, 0.5], ["S", "4i", 0.2516, 0, 0.7011], ["S", "8j", 0.223, 0.3424, 0.6959]], "relaxed_in": "r²SCAN+rVV10", "starting_structure": "a calculated one from the Alexandria database"}, "ground_state": {"method": "r²SCAN+rVV10", "program": "dft", "energy_above_hull_meV_per_atom": 9, "band_gap_eV": 0.83, "band_gap_with_spin_orbit_eV": 0.68, "magnetic_order": "antiferromagnetic"}, "notes_on_the_results": {"notes": ["HSE06 with spin–orbit coupling isn't set up here for magnets. The change that the coupling makes in r²SCAN+rVV10 would leave a gap of 2.08 eV, but what it does to this partly filled shell there needn't hold in HSE06.", "The remaining notes are on the crystal's structure and ground state.", "The ground state's moments on plutonium are the spins alone, without the orbital moments that spin–orbit coupling brings. The real moments on plutonium, and their order, may be quite different, or they may vanish.", "In its magnetic order, a distortion shifts atoms by up to 0.02 Å, which is averaged out in the structure that is given.", "The ground state's band edges weren't searched for again with spin–orbit coupling, so its gap with that may be too wide."]}, "run_times": {"this_property": ["HSE06 single point with band energies, with its SCF unconverged, 2 runs (48 atoms, 4 k-points, bands at 7 k-points, spin-polarised): 6.7 to 7.4 min each on 32 vCPUs.", "PBEsol+U single point, with its SCF unconverged, 2 runs (48 atoms, 4 k-points, spin-polarised): 5.1 to 8.1 min each on 4 vCPUs.", "PBEsol+U single point (48 atoms, 4 k-points, spin-polarised): 4.3 min on 16 vCPUs (AMD EPYC).", "PBEsol+U search for the lowest filling of the orbitals, with its SCF unconverged (48 atoms, 4 k-points, spin-polarised, light settings): 20 min on 4 vCPUs (Intel Xeon).", "HSE06 single point with band energies (48 atoms, 4 k-points, bands at 7 k-points, spin-polarised): 56 min on 32 vCPUs (Intel Xeon).", "Together these used 41 vCPU-hours."]}}